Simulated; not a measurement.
{"formula": "PbMgO3", "space_group": "R3c", "property": "lattice thermal conductivity", "of": {"temperature_K": 300}, "method": {"name": "the phonons' Boltzmann equation with three-phonon, four-phonon and isotope scattering, and wave-like tunnelling between branches, on forces from r²SCAN", "program": "Our DFT code, phono3py 4.13 and FourPhonon 1.3, with our own scripts for the force constants", "known_error": "In our test of r²SCAN near 300 K on 44 crystals that are bonded in three dimensions, it lay typically 13% above single crystals' measured values and 50% above polycrystals', and one in ten was off by a factor of 2."}, "notes": ["The conductivity is a mean over directions, for the perfect lattice as it is at 0 K, whether or not that survives to this temperature.", "The force constants were fitted to the forces in 142 randomly displaced supercells, with Born charges found by perturbation theory in our DFT code with r²SCAN.", "The strongest bonds set the cubic forces' share, which says little of a loosely held atom.", "The carriers' medians are weighted by the heat that each mode carries, and that of the free path needn't be the product of the other two. These medians follow whichever modes still carry the heat, so more scattering can raise them.", "Branches are counted from the lowest at each wavevector.", "The phonons' mesh has 1,089 wavevectors, and a listed mode's share of the heat is that of all its equivalent wavevectors together. The modes nearest Γ also stand for the longer waves that the mesh misses, so their shares, and those of the lowest frequencies, depend on the mesh.", "Tunnelling between branches is in the conductivity, and is left out of the shares of the heat and of the medians.", "The crystal is taken as perfectly ordered, and any mixing of its elements on one kind of site, as in a solid solution, would usually lower the conductivity, and greatly if their masses differ widely.", "Wavevectors q are in the reciprocal axes of the conventional cell.", "The vibrations are calculated without spin–orbit coupling, which can shift them with such heavy atoms.", "The remaining notes are on the crystal's structure and ground state.", "The gap in r²SCAN is typically 20 to 30% too narrow, by our tests."], "caution": "The crystal's structure or ground state is in some doubt; see the notes after the results.", "values": {"conductivity_W_per_m_K": 11, "conductivity_by_axis_W_per_m_K": {"a": 10, "b": 10, "c": 12}, "isotopically_pure_conductivity_W_per_m_K": 11, "conductivity_in_100_nm_grains_W_per_m_K": 5.7, "conductivity_by_axis_within_one_100_nm_grain_W_per_m_K": {"a": 5.4, "b": 5.4, "c": 6.2}, "frequency_below_which_heat_is_carried_in_100_nm_grains_cm-1": {"50%": 77, "90%": 255}, "percent_of_heat_by_the_lowest_three_branches_in_100_nm_grains": 77, "lattice_thermal_diffusivity_mm2_per_s": 3.9, "isochoric_heat_capacity_MJ_per_m3_K": 2.71, "heat_carriers": {"median_free_path_nm": 86, "median_speed_km_per_s": 2.8, "median_lifetime_ps": 25, "percent_of_heat_capacity_that_carries_half_the_heat": 0.73}, "frequency_below_which_heat_is_carried_cm-1": {"50%": 58, "90%": 114}, "percent_of_heat_by_frequency_cm-1": {"0 to 50": 38, "50 to 100": 47, "100 to 150": 8, "150 to 200": 0, "200 to 250": 1, "250 to 300": 2, "over 300": 3}, "percent_of_heat_by_branch": {"1": 29, "2": 27, "3": 32, "4": 3, "5": 1, "6": 2, "7 to 30": 7}, "modes_that_carry_the_most_heat": [{"branch": 3, "at": "q = (1/11, 0, 0)", "equivalent_wavevectors": 6, "frequency_cm-1": 37, "speed_km_per_s": 5.5, "lifetime_ps": 79, "percent_of_heat": 7.0}, {"branch": 3, "at": "q = (0, 0, 1/3)", "equivalent_wavevectors": 2, "frequency_cm-1": 39, "speed_km_per_s": 4.8, "lifetime_ps": 140, "percent_of_heat": 4.6}, {"branch": 1, "at": "q = (1/11, 0, 0)", "equivalent_wavevectors": 6, "frequency_cm-1": 20, "speed_km_per_s": 3.1, "lifetime_ps": 160, "percent_of_heat": 4.4}, {"branch": 2, "at": "q = (1/11, 0, 1/3)", "equivalent_wavevectors": 6, "frequency_cm-1": 30, "speed_km_per_s": 2.9, "lifetime_ps": 150, "percent_of_heat": 3.6}, {"branch": 1, "at": "q = (0, 1/11, 1/3)", "equivalent_wavevectors": 6, "frequency_cm-1": 30, "speed_km_per_s": 2.9, "lifetime_ps": 120, "percent_of_heat": 3.1}, {"branch": 2, "at": "q = (1/11, 0, 0)", "equivalent_wavevectors": 6, "frequency_cm-1": 20, "speed_km_per_s": 3.1, "lifetime_ps": 92, "percent_of_heat": 2.5}, {"branch": 3, "at": "q = (1/11, 0, 1/3)", "equivalent_wavevectors": 6, "frequency_cm-1": 53, "speed_km_per_s": 4.8, "lifetime_ps": 32, "percent_of_heat": 2.3}, {"branch": 3, "at": "q = (1/11, 1/11, 0)", "equivalent_wavevectors": 6, "frequency_cm-1": 62, "speed_km_per_s": 5.0, "lifetime_ps": 34, "percent_of_heat": 2.0}], "heat_capacity_weighted_anharmonic_linewidth_percent_of_frequency": 1.4, "cubic_forces_at_classical_thermal_displacements_percent_of_harmonic": 17, "four_phonon_percent_of_heat_carrying_phonons_scattering": 3, "tunnelling_percent_of_conductivity": 2}, "structure": {"cell": {"a": 5.397, "c": 14.343}, "sites": [["Pb", "6a", 0, 0, 0], ["Mg", "6a", 0, 0, 0.2129], ["O", "18b", 0.0463, 0.3593, 0.2786]], "relaxed_in": "r²SCAN", "starting_structure": "a calculated one, made by putting other elements into a structure from the Materials Project or the Crystallography Open Database and relaxing it with the learned potential PET-OMat"}, "ground_state": {"method": "r²SCAN", "program": "our DFT code", "energy_above_hull_meV_per_atom": 0, "magnetic_order": "none"}, "notes_on_the_results": {"notes": ["The conductivity would be 3% higher without four-phonon scattering, and unchanged in the relaxation-time approximation.", "Our own correction for the longest sound waves, which phono3py's mesh samples poorly, gives 14% of the conductivity.", "The grains' walls are taken to scatter every phonon. The conductivity in grains includes 0.26 W/(m K) of tunnelling, which was calculated again with the walls' scattering added to the modes' widths. The values by axis within one grain include tunnelling.", "By the fitted force constants, the lowest optical mode at Γ is 133 cm⁻¹, moving the atoms mostly along c, with 91% of its kinetic energy on Pb; and the lowest mode of the waves that double the cell, at q = (0, 1/2, 1), is 79 cm⁻¹, moving the atoms mostly along c, with 90% of its kinetic energy on Pb. A mode can be low because its atoms are heavy, so these shares needn't show which atom is held most loosely.", "A separate calculation of its harmonic spectrum, by frozen waves, found no imaginary mode at its own wavevectors.", "The remaining notes are on the crystal's structure and ground state.", "Only estimates put some other structures of this formula higher, so one may still be lower. They rest partly on a stored DFT result in VASP's r²SCAN, shifted by a fit to the scale of our DFT code's r²SCAN, and partly on structures that a learned potential relaxed, and DFT didn't."]}, "run_times": {"this_property": ["Drawing of randomly displaced supercells: 1 s on 4 vCPUs (Intel Xeon).", "Our DFT code, r²SCAN single point, 46 runs: from 4 s (50 atoms, 12 k-points) to 23 s (50 atoms, 3×3×3 k-mesh) on 16 vCPUs, summing to 9.4 min.", "Our DFT code, r²SCAN single point, 100 runs: from 16 s (30 atoms, 18 k-points) to 45 s (50 atoms, 9 k-points) on 4 vCPUs (Intel Xeon), summing to 45 min.", "Our DFT code, r²SCAN DFPT permittivity and Born charges with their ground state (10 atoms, 6×6×6 k-mesh, further k-points of its own for the field's response): 18 s on 16 vCPUs (Intel Xeon).", "phono3py and FourPhonon, phonon Boltzmann transport with three-phonon scattering and randomly sampled four-phonon processes, after a fit of force constants to given forces (10 atoms, 1,089 three-phonon q-points): 4.3 min on 16 vCPUs (Intel Xeon).", "Together these used 6.7 vCPU-hours."]}}